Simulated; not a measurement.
{"material": "amorphous SiO₂/largely crystalline HfO₂ with an oxide layer of 75% Tc and 25% Nb", "family": "dipole layers between amorphous silica and largely crystalline hafnia", "design": {"dopant": "Nb", "codopant": "Tc", "share": 75}, "added_cations_1e14_per_cm2": {"Nb": 1.81, "Tc": 5.44}, "method": "Learned potentials made this structure. NEP89 quenched the two films, and PET-MAD relaxed them, and then, with every mass set to 25 u, melted the middle of the stack at 5000 K, held it at 3200 K for 4.5 ps, cooled it to 1400 K in 9 ps and then to 100 K, and relaxed it. r²SCAN at 500 eV (PAW, Γ point, dipole correction) then relaxed it for up to 12 steps, towards 0.12 eV/Å. Atoms tagged 0 stayed where the potentials put them, and those tagged 2 moved as one body. The undoped stacks' and crystalline oxides' values were calculated beforehand in the DFT code, with the same PAW files. A threshold shift is the vacuum step of a blank, which is the same stack with a layer of HfO₂, less this stack's. In trials with Tc alone, no chain of bonds joined the silica to the hafnia in 8 of 11 cells. The shift of such a cell is that of two separate faces with the oxide between them, and not of a bonded gate stack.", "check_against_measurements": "This method missed its check: for six elements, differences between mean shifts were 0.32 V off, where 0.25 was allowed and predicting no change gives 0.44. That supports a large change's direction, and not its size. The other quantities are unchecked. No measured shift was compared for Nb. No measured shift was compared for Tc.", "limits": "There is no silicon channel, gate metal or fixed charge, and the layer was put at the interface by hand. The potentials have no explicit long-range electrostatics. PET-MAD's energies favour large dipoles more than r²SCAN's do, so it probably exaggerates differences between layers. The slab's free faces can set its gap. The melt's height is fixed by an assumed volume for each oxide, which the added thickness mostly repeats.", "note": "This is one small glass. Its step scatters from glass to glass by 0.6 to 1.2 V, depending on the layer, so only the mean of many is a prediction. A state's shares are as the DFT code divides it among the atoms, and another division would give other shares.", "zero_of_the_shifts": "The blank only adds HfO₂ to HfO₂, which should shift nothing, yet its vacuum step lies 0.26 ± 0.05 V from that of the stack with no layer, for an unknown cause. So the zero of these shifts is unsure by about that much, and those from the blank were mostly more negative than the measured ones.", "r2SCAN": {"vacuum_step_hafnia_less_silica_eV": 0.222, "slab_gap_eV": 0.653, "highest_filled_state_shares": {"O": 0.95, "Si": 0.0, "Hf": 0.04, "Nb": 0.0, "Tc": 0.0}, "lowest_empty_state_shares": {"O": 0.49, "Si": 0.0, "Hf": 0.01, "Nb": 0.0, "Tc": 0.49}, "threshold_shift_V": -1.588, "largest_force_left_eV_per_angstrom": 0.184, "dopants": {"Nb": {"effective_coordination_number": 4.51, "oxygen_bond_angstrom": 1.907, "share_of_its_oxygens_on_Si": 0.1, "share_of_its_oxygens_on_Hf": 0.7}, "Tc": {"effective_coordination_number": 3.9, "oxygen_bond_angstrom": 1.722, "share_of_its_oxygens_on_Si": 0.12, "share_of_its_oxygens_on_Hf": 0.32}}, "Si_O_Si_bridges": 46, "oxygens_on_one_Si": 4, "O_O_bonds": 0}, "structure_from_the_learned_potentials": {"cell_angstrom": [10.5, 10.5, 32.0], "elements": "O O O O O Si Si O Si Si Si Si O O O O O O Si O O O Si O Si Si O Si Si O O O O O O Si O O O O Si O O O O Si Si Si O O O Si Si Si O O O O O O O Si O O O Si O O Si Si O O Hf O O O Hf Hf O O O O Hf O O Hf O O Hf O Hf O O O Hf O O O O O Hf Hf O O O O O O O Hf O O O O O O O Hf Hf Hf Hf O O O O O Hf O O Hf Hf O O Hf Hf O O Hf Hf O Hf Hf O O O Nb O Nb O O O Tc O O O Tc O O O O O O O O O Tc Tc O O Tc O O Tc O O O O O", "tags": "0001110111010010110000111011001110100011000101001010110000100111100011111221121121211121112222111222211222222112111211222111222222121121121112211111111111111111111111111111111111", "positions_angstrom": [[0.65, 7.372, 8.76], [7.923, 1.244, 8.989], [8.606, 9.774, 5.976], [2.266, 3.149, 13.205], [2.79, 9.756, 10.989], [8.02, 6.464, 10.09], [7.054, 9.508, 6.418], [6.731, 6.086, 11.028], [8.226, 2.798, 9.32], [6.126, 4.573, 10.98], [3.577, 5.791, 7.351], [3.334, 9.51, 12.499], [9.646, 9.429, 8.283], [1.666, 3.479, 5.424], [8.873, 7.819, 10.269], [0.365, 2.667, 7.522], [0.279, 4.396, 12.227], [3.061, 5.974, 11.4], [6.63, 6.561, 7.154], [2.725, 1.775, 7.045], [2.504, 6.864, 6.752], [7.392, 6.573, 8.598], [2.511, 2.45, 11.767], [1.363, 1.338, 11.466], [6.982, 2.868, 12.947], [6.426, 0.661, 8.726], [5.575, 0.475, 10.07], [9.462, 4.0, 11.427], [10.016, 9.482, 6.715], [9.395, 3.806, 5.651], [9.553, 2.856, 10.261], [9.061, 5.302, 10.533], [4.886, 9.974, 12.448], [0.58, 0.2, 6.532], [6.607, 1.457, 12.257], [1.262, 1.297, 7.535], [8.175, 3.65, 7.964], [7.003, 2.709, 5.725], [7.045, 3.462, 10.232], [4.793, 4.521, 10.132], [0.353, 3.848, 6.375], [1.536, 0.612, 8.964], [5.041, 6.431, 7.442], [4.005, 1.821, 11.731], [3.737, 4.37, 6.605], [3.16, 6.404, 12.949], [5.783, 1.675, 6.034], [3.136, 2.977, 6.04], [8.456, 3.435, 12.603], [4.432, 2.27, 5.307], [2.519, 10.366, 13.641], [7.929, 3.869, 6.378], [3.237, 4.883, 10.229], [1.467, 0.056, 10.476], [6.676, 9.743, 7.991], [6.801, 7.912, 6.249], [5.627, 1.62, 7.668], [6.175, 0.134, 5.592], [3.115, 8.004, 12.982], [0.434, 5.36, 6.992], [0.163, 8.031, 6.299], [10.135, 8.468, 9.483], [0.303, 9.446, 10.585], [5.93, 4.005, 12.494], [1.949, 5.731, 13.761], [0.928, 6.899, 7.205], [2.892, 5.455, 8.782], [7.207, 5.324, 6.267], [5.269, 0.815, 11.612], [1.176, 4.31, 13.582], [2.415, 3.54, 10.562], [4.56, 5.993, 13.668], [1.554, 5.179, 22.605], [1.54, 0.122, 24.68], [10.285, 8.227, 26.69], [6.531, 9.297, 22.472], [5.35, 5.361, 22.472], [3.288, 1.538, 25.164], [1.579, 9.206, 20.852], [10.234, 1.12, 23.077], [6.789, 0.169, 26.635], [8.898, 0.698, 14.248], [10.286, 6.787, 25.167], [6.924, 6.456, 23.032], [6.85, 3.912, 22.947], [3.152, 2.504, 21.124], [5.036, 7.902, 24.877], [3.301, 6.559, 23.074], [1.361, 0.019, 22.617], [4.994, 1.072, 17.366], [5.037, 9.375, 26.265], [8.548, 5.373, 24.681], [3.287, 0.169, 26.636], [8.534, 7.899, 24.879], [7.971, 0.773, 19.007], [3.073, 1.374, 22.908], [2.166, 8.52, 15.886], [6.783, 8.228, 26.693], [5.037, 2.653, 24.873], [6.788, 5.418, 26.636], [5.037, 4.124, 26.264], [10.207, 7.712, 21.18], [10.306, 6.579, 22.99], [10.29, 5.418, 26.64], [3.287, 5.42, 26.638], [3.288, 8.229, 26.691], [8.548, 0.122, 24.681], [1.539, 5.372, 24.681], [10.289, 0.167, 26.638], [8.735, 4.981, 22.611], [6.783, 1.227, 23.045], [8.537, 2.65, 24.878], [4.637, 9.37, 20.805], [8.255, 0.904, 20.977], [3.132, 6.125, 18.987], [1.536, 7.9, 24.88], [2.767, 2.317, 16.37], [6.878, 2.586, 21.398], [3.286, 6.789, 25.166], [6.785, 6.789, 25.167], [1.537, 9.374, 26.266], [0.178, 8.722, 14.017], [10.172, 9.158, 19.373], [8.354, 8.601, 21.165], [5.042, 0.126, 24.68], [10.289, 2.978, 26.688], [8.538, 9.373, 26.266], [6.785, 2.979, 26.689], [1.54, 2.65, 24.876], [1.54, 4.124, 26.265], [8.455, 10.238, 22.596], [3.289, 2.978, 26.69], [10.271, 9.173, 22.613], [7.693, 5.011, 19.597], [6.786, 1.54, 25.165], [10.494, 4.036, 22.799], [8.502, 3.717, 20.968], [8.54, 4.124, 26.265], [3.277, 7.95, 21.532], [3.205, 9.33, 22.941], [4.934, 0.04, 22.518], [10.288, 1.537, 25.164], [5.038, 5.374, 24.679], [1.625, 6.632, 21.117], [5.023, 6.975, 21.202], [10.083, 4.824, 16.554], [5.976, 4.451, 20.662], [6.484, 8.353, 20.563], [6.849, 2.529, 14.575], [8.749, 4.69, 17.896], [3.363, 4.124, 22.225], [5.708, 6.559, 15.017], [9.995, 6.452, 16.084], [0.321, 4.029, 14.896], [6.942, 6.901, 19.469], [1.341, 9.574, 14.871], [5.005, 3.798, 16.953], [6.982, 5.459, 15.178], [6.78, 9.708, 19.276], [4.966, 1.674, 21.191], [6.321, 8.07, 14.617], [4.879, 6.692, 16.466], [7.675, 0.503, 16.75], [2.008, 10.302, 18.227], [1.252, 4.598, 17.644], [8.128, 1.548, 15.456], [0.862, 10.46, 19.409], [3.424, 2.748, 19.108], [8.998, 6.069, 20.837], [4.064, 2.479, 17.439], [0.579, 0.252, 15.807], [0.364, 6.661, 19.003], [1.595, 5.481, 19.169], [1.513, 1.164, 20.76], [1.477, 4.211, 20.402], [7.072, 2.431, 19.2], [9.143, 2.695, 16.166], [10.111, 1.098, 18.816]]}, "structure_after_r2SCAN": {"cell_angstrom": [10.5, 10.5, 32.0], "elements": "O O O O O Si Si O Si Si Si Si O O O O O O Si O O O Si O Si Si O Si Si O O O O O O Si O O O O Si O O O O Si Si Si O O O Si Si Si O O O O O O O Si O O O Si O O Si Si O O Hf O O O Hf Hf O O O O Hf O O Hf O O Hf O Hf O O O Hf O O O O O Hf Hf O O O O O O O Hf O O O O O O O Hf Hf Hf Hf O O O O O Hf O O Hf Hf O O Hf Hf O O Hf Hf O Hf Hf O O O Nb O Nb O O O Tc O O O Tc O O O O O O O O O Tc Tc O O Tc O O Tc O O O O O", "tags": "0001110111010010110000111011001110100011000101001010110000100111100011111221121121211121112222111222211222222112111211222111222222121121121112211111111111111111111111111111111111", "positions_angstrom": [[0.65, 7.372, 8.76], [7.923, 1.244, 8.989], [8.606, 9.774, 5.976], [2.223, 3.179, 13.168], [2.876, 9.758, 10.947], [8.048, 6.483, 10.067], [7.054, 9.508, 6.418], [6.8, 6.064, 11.034], [8.275, 2.783, 9.302], [6.199, 4.549, 10.956], [3.577, 5.791, 7.351], [3.455, 9.493, 12.444], [9.646, 9.429, 8.283], [1.666, 3.479, 5.424], [8.88, 7.846, 10.269], [0.365, 2.667, 7.522], [0.415, 4.543, 12.011], [3.296, 5.881, 11.417], [6.63, 6.561, 7.154], [2.725, 1.775, 7.045], [2.504, 6.864, 6.752], [7.392, 6.573, 8.598], [2.571, 2.444, 11.774], [1.441, 1.317, 11.467], [7.16, 2.918, 12.925], [6.426, 0.661, 8.726], [5.607, 0.54, 10.093], [9.58, 4.059, 11.292], [10.016, 9.482, 6.715], [9.395, 3.806, 5.651], [9.648, 2.874, 10.166], [9.118, 5.319, 10.378], [4.989, 9.992, 12.428], [0.58, 0.2, 6.532], [6.706, 1.49, 12.306], [1.262, 1.297, 7.535], [8.175, 3.65, 7.964], [7.003, 2.709, 5.725], [7.123, 3.43, 10.244], [4.905, 4.48, 10.035], [0.353, 3.848, 6.375], [1.536, 0.612, 8.964], [5.041, 6.431, 7.442], [4.08, 1.847, 11.827], [3.737, 4.37, 6.605], [3.346, 6.376, 12.949], [5.783, 1.675, 6.034], [3.136, 2.977, 6.04], [8.601, 3.501, 12.483], [4.432, 2.27, 5.307], [2.599, 10.289, 13.606], [7.929, 3.869, 6.378], [3.347, 4.836, 10.193], [1.528, 0.044, 10.472], [6.676, 9.743, 7.991], [6.801, 7.912, 6.249], [5.627, 1.62, 7.668], [6.175, 0.134, 5.592], [3.307, 7.972, 12.89], [0.434, 5.36, 6.992], [0.163, 8.031, 6.299], [10.153, 8.479, 9.488], [0.369, 9.427, 10.582], [6.039, 4.005, 12.485], [2.076, 5.758, 13.706], [0.928, 6.899, 7.205], [2.892, 5.455, 8.782], [7.207, 5.324, 6.267], [5.36, 0.867, 11.655], [1.195, 4.419, 13.438], [2.533, 3.49, 10.524], [4.707, 5.982, 13.757], [1.83, 5.237, 22.335], [1.815, 0.199, 24.389], [10.559, 8.304, 26.399], [6.788, 9.368, 22.216], [5.626, 5.432, 22.188], [3.562, 1.616, 24.872], [1.827, 9.255, 20.559], [10.52, 1.193, 22.774], [7.063, 0.246, 26.344], [9.404, 0.967, 14.07], [10.56, 6.864, 24.875], [7.193, 6.538, 22.703], [7.125, 3.983, 22.623], [3.472, 2.584, 20.843], [5.31, 7.979, 24.585], [3.552, 6.639, 22.783], [1.62, 0.073, 22.344], [5.277, 1.224, 16.838], [5.311, 9.452, 25.974], [8.822, 5.45, 24.39], [3.561, 0.246, 26.345], [8.808, 7.976, 24.588], [8.274, 0.749, 18.761], [3.338, 1.456, 22.592], [2.287, 8.28, 15.696], [7.057, 8.305, 26.402], [5.311, 2.73, 24.582], [7.063, 5.495, 26.344], [5.312, 4.201, 25.972], [10.457, 7.785, 20.897], [10.605, 6.645, 22.674], [10.564, 5.495, 26.349], [3.562, 5.497, 26.347], [3.562, 8.306, 26.4], [8.822, 0.199, 24.39], [1.814, 5.449, 24.39], [10.564, 0.244, 26.347], [9.016, 5.04, 22.307], [7.076, 1.294, 22.742], [8.812, 2.727, 24.587], [4.893, 9.458, 20.547], [8.597, 0.97, 20.698], [3.366, 6.111, 18.547], [1.811, 7.977, 24.588], [3.126, 2.707, 16.041], [7.175, 2.63, 21.089], [3.56, 6.866, 24.874], [7.059, 6.866, 24.875], [1.812, 9.451, 25.974], [0.303, 8.61, 13.83], [10.366, 9.364, 19.136], [8.621, 8.664, 20.92], [5.316, 0.203, 24.389], [10.563, 3.054, 26.396], [8.812, 9.45, 25.974], [7.06, 3.056, 26.398], [1.814, 2.727, 24.585], [1.814, 4.2, 25.974], [8.735, 10.296, 22.332], [3.564, 3.055, 26.399], [10.546, 9.238, 22.352], [7.872, 5.155, 19.325], [7.061, 1.617, 24.874], [10.767, 4.099, 22.478], [8.744, 3.807, 20.616], [8.815, 4.201, 25.974], [3.531, 8.039, 21.265], [3.476, 9.411, 22.676], [5.202, 0.124, 22.252], [10.563, 1.614, 24.872], [5.313, 5.452, 24.388], [1.943, 6.64, 20.788], [5.26, 7.046, 20.907], [10.117, 5.122, 16.32], [6.212, 4.512, 20.341], [6.719, 8.435, 20.344], [7.245, 2.629, 14.56], [8.683, 4.874, 17.486], [3.653, 4.199, 21.931], [6.134, 6.61, 14.778], [10.173, 6.795, 16.018], [0.151, 4.264, 14.626], [7.19, 7.019, 19.209], [1.441, 9.397, 14.776], [5.43, 3.988, 16.822], [7.458, 5.554, 14.722], [7.028, 9.759, 19.023], [5.256, 1.757, 20.925], [6.604, 8.091, 14.146], [5.662, 6.852, 16.359], [8.077, 0.438, 16.46], [2.265, 10.341, 17.978], [1.209, 4.757, 17.432], [8.58, 1.641, 15.348], [1.095, 10.618, 19.129], [3.753, 2.727, 18.79], [9.266, 6.144, 20.534], [4.422, 2.654, 17.125], [0.675, 0.002, 15.791], [0.68, 6.936, 18.792], [1.806, 5.626, 18.913], [1.806, 1.224, 20.453], [1.798, 4.278, 20.06], [7.283, 2.33, 18.894], [9.576, 2.649, 16.242], [10.447, 1.278, 18.468]]}, "run_times": ["melt and quench of 2 cells with the learned potential PET-MAD, 64 runs (178 atoms): 2,289 to 5,426 s each on 4 vCPUs (AMD EPYC, Intel Xeon).", "r²SCAN relaxation, 127 runs (178 atoms): 216 to 880 s each on 16 vCPUs (AMD EPYC, Intel Xeon).", "HSE06 single point, 4 runs (178 atoms): 954 to 1,669 s each on 16 vCPUs (AMD EPYC, Intel Xeon)."]}